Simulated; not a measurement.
{"material": "amorphous C₄₂B₃₀N₂₂H₆ at 3.094 g/cm³", "family": "covalent amorphous films", "design": {"base": "C", "second": "H", "second_percent": 6, "third": "B", "third_percent": 30, "fourth": "N", "fourth_percent": 22, "packing": 93}, "nominal_atomic_percent": {"B": 30.0, "C": 42.0, "H": 6.0, "N": 22.0}, "method": "One cell of this glass, which learned potentials quenched from the melt and DFT then relaxed. One cell's values scatter about the glass's. Springs hindered gas molecules from forming while it was hot, and where there is Si they also hinder any O from bonding to C or H. The density is an input. So fast a quench leaves far more dangling bonds than a real film has, and the composition may really crystallise or unmix. VASP then calculated the cells in r²SCAN+rVV10 at one k-point, without spin. A cell counts as relaxed if no force is over 0.15 eV/Å. A learned potential proposes how the ions follow a strain or a field, and directions in which it slides are pinned. That can leave one cell's modulus a fifth too high. The moduli are Voigt's averages, an upper bound. Neighbours are counted within 0.4 Å of the sum of their covalent radii but not across four-membered rings, and their means are over the atoms other than hydrogen. The mean bond length averages each kind of bond's median, and leaves out bonds to hydrogen. The formation energy is from the elements' crystals and molecules, whose runs had their own cutoff and k-meshes, with no correction. The electrons' responses are plain r²SCAN's. The spectrum is of independent electrons on a finer mesh, with the empty bands raised by HSE06's shift. The index is at 633 nm, from ε∞ in a finite field, with that spectrum's dispersion. A defect's absorption can pull a cell's index below √ε∞.", "check_against_measurements": {"summary": "Against measurements on deposited films, at their measured densities, this method's mean error, and its root-mean-square error in a change, were: Young's modulus 15% high and 31% (9 cases, and 4 with no value); index 31% high and 76% (10 cases, and 7 with no value); dielectric constant κ 4% low and 23% (13 cases, and 1 with no value). Over amorphous materials of all sorts, they were 1% high and 2% for 50 bond lengths, and 1% high and 13% for 53 coordination numbers. The index did no better than predicting no change. No formation energy or thermal conductivity was compared.", "properties": {"Young's modulus": {"bar": "missed, with an error in a change of 31%, against a bar of 22% and 143% for predicting no change", "least_change_taken_as_resolved": "37%"}, "dielectric constant κ": {"bar": "missed, with an error in a change of 23%, against a bar of 15% and 40% for predicting no change", "least_change_taken_as_resolved": "27%"}, "mean bond length": {"bar": "missed, with an error in a change of 2.7% among films, against a bar of 2% and 22% for predicting no change", "least_change_taken_as_resolved": "4%"}, "mean coordination number": {"bar": "missed, with an error in a change of 13% (15% among films), against a bar of 10% and 69% for predicting no change", "least_change_taken_as_resolved": "17%"}}, "failed": {"refractive index": "an error in a change of 76%, against a bar of 3.5% and 18% for predicting no change"}}, "atoms_in_the_cell": {"B": 32, "C": 44, "H": 7, "N": 23}, "density_g_per_cm3": 3.094, "youngs_modulus_gpa": 583.332, "mean_coordination": 3.848, "mean_bond_length_angstrom": 1.551, "formation_energy_ev_per_atom": 0.009, "pressure_gpa": 19.849, "bulk_modulus_gpa": 323.333, "shear_modulus_gpa": 243.194, "failures": [], "structure_from_the_learned_potential": {"cubic_cell_side_angstrom": 8.644, "positions_angstrom": {"B": [[1.968, 6.072, 2.613], [3.927, 1.849, 4.141], [2.926, 3.233, 2.213], [3.526, 5.499, 4.25], [5.912, 4.498, 4.01], [2.423, 4.074, 4.868], [6.025, 7.483, 6.558], [8.113, 5.104, 3.302], [0.87, 4.225, 3.188], [7.739, 8.526, 8.206], [0.238, 2.783, 5.273], [2.561, 1.369, 6.357], [1.284, 3.356, 7.104], [7.61, 2.692, 2.998], [2.851, 5.189, 7.158], [6.837, 1.063, 5.141], [7.613, 7.289, 5.908], [0.469, 0.329, 5.758], [4.713, 7.641, 3.61], [6.197, 6.388, 5.251], [8.395, 0.594, 1.988], [4.934, 5.31, 7.769], [1.685, 1.905, 0.219], [3.726, 1.019, 0.976], [3.482, 2.922, 8.271], [3.693, 6.858, 6.054], [1.576, 1.886, 3.98], [0.463, 5.418, 6.578], [5.488, 6.2, 2.728], [7.242, 7.748, 3.547], [2.744, 8.465, 4.598], [7.876, 6.726, 1.397]], "C": [[6.812, 2.911, 6.7], [5.354, 7.63, 1.016], [4.644, 4.964, 3.293], [6.991, 0.301, 2.635], [5.441, 0.741, 7.747], [8.097, 2.182, 1.514], [2.516, 0.112, 7.395], [0.213, 3.535, 8.164], [5.048, 1.357, 1.683], [4.305, 4.068, 2.193], [6.517, 1.427, 3.564], [5.015, 4.492, 6.371], [6.064, 0.277, 1.402], [7.07, 4.569, 8.414], [5.29, 3.911, 1.251], [6.977, 2.175, 0.44], [0.974, 6.826, 4.791], [5.103, 1.585, 3.192], [6.017, 5.037, 0.557], [4.87, 2.264, 7.95], [1.486, 3.818, 1.676], [7.381, 3.194, 8.005], [3.051, 6.911, 1.896], [6.265, 6.373, 1.291], [0.64, 2.905, 0.819], [1.33, 0.514, 8.177], [8.423, 5.012, 8.113], [4.367, 7.323, 2.128], [1.75, 6.255, 7.269], [6.622, 0.775, 0.044], [5.353, 2.994, 6.674], [1.379, 6.688, 8.591], [0.782, 7.139, 3.29], [1.203, 5.161, 1.587], [1.072, 8.022, 0.385], [3.578, 4.872, 5.816], [3.361, 8.471, 8.629], [2.474, 7.475, 0.75], [0.862, 8.529, 2.905], [4.701, 7.977, 8.298], [5.546, 2.566, 0.732], [0.353, 5.798, 0.617], [4.77, 6.852, 7.266], [2.336, 7.465, 6.595]], "H": [[1.712, 6.078, 4.838], [2.665, 0.655, 2.587], [4.787, 0.495, 5.827], [8.52, 1.592, 7.299], [5.01, 2.433, 5.815], [3.276, 4.933, 0.548], [7.327, 6.461, 7.782]], "N": [[6.013, 7.032, 3.943], [1.05, 4.003, 5.845], [5.992, 4.979, 5.415], [2.91, 2.151, 1.048], [2.811, 2.745, 3.816], [2.181, 5.006, 3.713], [1.205, 1.582, 5.435], [8.517, 6.242, 5.488], [0.139, 0.618, 7.323], [8.414, 8.116, 0.892], [3.655, 7.227, 4.536], [2.395, 2.528, 7.364], [2.017, 0.486, 3.37], [3.55, 0.988, 5.273], [8.127, 6.62, 2.96], [7.073, 4.142, 3.274], [7.311, 7.382, 7.38], [7.824, 8.525, 5.057], [3.547, 4.558, 8.284], [7.488, 2.38, 5.728], [1.547, 7.943, 5.469], [5.783, 0.37, 6.303], [0.381, 2.808, 3.735]]}}, "structure_relaxed_by_dft": {"cubic_cell_side_angstrom": 8.644, "positions_angstrom": {"B": [[1.98, 6.045, 2.624], [3.907, 1.816, 4.159], [2.92, 3.223, 2.248], [3.551, 5.542, 4.297], [5.906, 4.515, 4.005], [2.455, 4.051, 4.842], [6.05, 7.492, 6.567], [8.109, 5.135, 3.304], [0.857, 4.229, 3.175], [7.745, 8.528, 8.218], [0.232, 2.811, 5.271], [2.568, 1.391, 6.37], [1.25, 3.335, 7.064], [7.57, 2.701, 3.006], [2.886, 5.197, 7.105], [6.836, 1.061, 5.126], [7.632, 7.305, 5.92], [0.469, 0.357, 5.761], [4.738, 7.752, 3.616], [6.217, 6.36, 5.259], [8.405, 0.603, 1.974], [4.937, 5.282, 7.691], [1.667, 1.903, 0.235], [3.733, 1.01, 0.953], [3.47, 2.913, 8.277], [3.703, 6.966, 6.057], [1.566, 1.905, 4.003], [0.477, 5.416, 6.54], [5.496, 6.225, 2.762], [7.241, 7.761, 3.564], [2.745, 8.487, 4.61], [7.886, 6.721, 1.41]], "C": [[6.806, 2.869, 6.705], [5.356, 7.617, 1.014], [4.643, 4.998, 3.295], [6.997, 0.298, 2.635], [5.443, 0.709, 7.751], [8.088, 2.191, 1.513], [2.511, 0.126, 7.405], [0.182, 3.543, 8.146], [5.035, 1.315, 1.679], [4.293, 4.073, 2.222], [6.51, 1.427, 3.572], [5.024, 4.446, 6.344], [6.071, 0.262, 1.388], [7.014, 4.592, 8.396], [5.285, 3.898, 1.29], [6.965, 2.178, 0.441], [0.982, 6.855, 4.779], [5.044, 1.38, 3.207], [6.075, 4.998, 0.687], [4.851, 2.233, 7.965], [1.481, 3.808, 1.673], [7.355, 3.212, 7.995], [3.048, 6.919, 1.906], [6.271, 6.36, 1.338], [0.627, 2.909, 0.802], [1.325, 0.517, 8.184], [8.407, 5.028, 8.078], [4.343, 7.329, 2.121], [1.758, 6.227, 7.237], [6.622, 0.776, 0.036], [5.352, 2.945, 6.68], [1.397, 6.669, 8.577], [0.794, 7.15, 3.282], [1.176, 5.142, 1.589], [1.081, 8.006, 0.378], [3.584, 4.787, 5.779], [3.362, 8.448, 8.62], [2.459, 7.458, 0.737], [0.866, 8.528, 2.879], [4.711, 7.966, 8.292], [5.525, 2.551, 0.742], [0.339, 5.803, 0.601], [4.793, 6.84, 7.234], [2.334, 7.482, 6.592]], "H": [[1.718, 6.107, 4.848], [2.63, 0.695, 2.582], [4.8, 0.48, 5.837], [8.505, 1.589, 7.31], [4.997, 2.38, 5.827], [3.331, 4.968, 0.508], [7.355, 6.471, 7.789]], "N": [[6.025, 7.036, 3.968], [1.037, 4.027, 5.824], [6.014, 4.958, 5.41], [2.899, 2.143, 1.057], [2.812, 2.752, 3.838], [2.199, 5.022, 3.699], [1.195, 1.608, 5.447], [8.51, 6.254, 5.456], [0.137, 0.621, 7.333], [8.419, 8.111, 0.9], [3.674, 7.253, 4.545], [2.387, 2.56, 7.352], [2.007, 0.505, 3.376], [3.54, 0.989, 5.297], [8.141, 6.633, 2.958], [7.084, 4.162, 3.307], [7.324, 7.387, 7.381], [7.833, 8.531, 5.05], [3.594, 4.573, 8.251], [7.493, 2.364, 5.741], [1.544, 7.97, 5.466], [5.787, 0.358, 6.305], [0.367, 2.827, 3.727]]}}, "run_times": ["melt and quenches on learned NEPs in LAMMPS, and an anneal on PET-MAD-S 1.6, 6 runs (103 to 107 atoms): 5,211 to 6,112 s each on 4 vCPUs (AMD EPYC).", "r²SCAN+rVV10 relaxation in VASP, 5 runs (103 to 107 atoms): 278 to 801 s each on 16 vCPUs (AMD EPYC, Intel Xeon).", "r²SCAN response to a field in VASP, 3 runs (103 to 107 atoms): 838 to 1,158 s each on 16 vCPUs (AMD EPYC).", "r²SCAN+rVV10 force constants in VASP, 2 runs (104 to 107 atoms): 399 to 921 s each on 16 vCPUs (AMD EPYC, Intel Xeon).", "r²SCAN+rVV10 elastic constants in VASP, 4 runs (104 to 107 atoms): 512 to 762 s each on 16 vCPUs (AMD EPYC, Intel Xeon).", "HSE06 levels in VASP, 3 runs (103 to 107 atoms): 47 to 80 s each on 16 vCPUs (AMD EPYC, Intel Xeon).", "r²SCAN optical spectrum in VASP, 3 runs (103 to 107 atoms): 146 to 262 s each on 16 vCPUs (AMD EPYC).", "r²SCAN+rVV10 force constants in VASP, with no result: 448 s on 16 vCPUs (AMD EPYC).", "r²SCAN+rVV10 elastic constants in VASP, with no result: 646 s on 16 vCPUs (AMD EPYC)."]}